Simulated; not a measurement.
{"formula": "LaYBi2", "space_group": "R-3m", "property": "orbital make-up of the electronic states", "method": {"name": "r²SCAN+rVV10, with Löwdin's projections of the states", "program": "our DFT code", "known_error": "In our tests on 61 crystals, our DFT code and VASP agreed within 0.05 eV on a centre and 1 point on a share nine times in ten, but another choice of orbitals often changes a share by 10 to 60% of itself, and typically moves a centre by 0.1 eV, or by 0.3 for an early metal's d and 0.7 for a metal's p."}, "notes": ["Our DFT code projects the states on free atoms' orbitals, made orthogonal by Löwdin's method, and our own script averages over energy, so counts and shares are approximate.", "A shell's centre is the mean energy of the middle 80% of its filled states, over all its element's atoms, and its marks are the means around their 10% and 90% points. Its count includes its share of the bonds, so a formally empty shell has one too.", "Energies are from the Fermi level, and states are counted down to −12 eV, or −17 for La 5d, Y 4d, Bi 6s and Bi 6p. A shell may have gaps between its marks, so its centre is a mean and needn't be a level. Weight in a distant band can pull a mark far out, and the centre too.", "Densities of states are of both spins, and are converged to about 5%, except beside narrow peaks and in dips. Those at the Fermi level are averaged over about 0.1 eV, so beside a steep edge they take in its tail.", "The rest of the states lies in shells that aren't named, such as most elements' outer s, or in no orbital, as between the atoms. Most metals' empty p shells aren't projected on, so their neighbours' counts and shares take in part of that weight.", "The d shells of La and Y are wide enough to take in part of the neighbours' states, so their weight in the filled states and at the Fermi level can be too high.", "The f shell of La is empty in the free atom, so its count is mixed in from other states, and its weight in the filled states and at the Fermi level depends much on the projection.", "These states are calculated without spin–orbit coupling, which would split Bi 6p."], "values": {"filled_shells": {"La 5d": {"electrons_per_atom": 2.0, "centre_eV": null, "lower_mark_eV": null, "upper_mark_eV": -1.0}, "La 4f": {"electrons_per_atom": 0.2, "centre_eV": -1.31, "lower_mark_eV": -3.7, "upper_mark_eV": -0.5}, "Y 4d": {"electrons_per_atom": 1.9, "centre_eV": null, "lower_mark_eV": null, "upper_mark_eV": -1.0}, "Bi 6s": {"electrons_per_atom": 1.6, "centre_eV": -10.5, "lower_mark_eV": -10.8, "upper_mark_eV": -10.2}, "Bi 6p": {"electrons_per_atom": 3.8, "centre_eV": -1.99, "lower_mark_eV": -3.2, "upper_mark_eV": -1.0}}, "states_at_the_fermi_level_per_eV_per_atom": 0.11, "mean_states_per_eV_per_atom_in_ranges_from_the_fermi_level": {"−1.5 to 0 eV": 0.56, "−0.3 to 0 eV": 0.093, "0 to 0.3 eV": 0.11, "0 to 1.5 eV": 0.38}, "shares_at_the_fermi_level_percent": {"Bi 6p": 36, "La 5d": 30, "Y 4d": 24, "La 4f": 7, "the rest": 2}, "states_at_the_fermi_level_per_eV_per_atom_of_its_element": {"La 5d": 0.13, "La 4f": 0.03, "Y 4d": 0.1, "Bi 6s": 0.0, "Bi 6p": 0.077}}, "structure": {"cell": {"a": 4.573, "c": 22.327}, "sites": [["La", "3a", 0, 0, 0], ["Y", "3b", 0, 0, 0.5], ["Bi", "6c", 0, 0, 0.2458]], "relaxed_in": "r²SCAN+rVV10", "starting_structure": "a calculated one from the Alexandria database"}, "ground_state": {"method": "r²SCAN+rVV10", "program": "our DFT code", "energy_above_hull_meV_per_atom": 5, "magnetic_order": "none"}, "notes_on_the_results": {"notes": ["Part of La 5d lies far down, among the s bands, which pull its lower mark down to −7.6 eV, and can pull its centre too, which comes out at −2.17 eV, so neither is given as a value.", "Part of Y 4d lies far down, among the s bands, which pull its lower mark down to −7.5 eV, and can pull its centre too, which comes out at −2.08 eV, so neither is given as a value.", "Within 1.5 eV of the Fermi level the density of states, per eV and atom and averaged over about 0.1 eV, is highest (1.53) at the lower end of that range. Within 1.5 eV of the Fermi level it is lowest (0.091) at −0.15 eV.", "The remaining notes are on the crystal's structure and ground state.", "Spin–orbit coupling takes the ground state's density of states at the Fermi level from 0.11 to 0.16 per eV per atom."]}, "run_times": {"this_property": ["Our DFT code, r²SCAN+rVV10 single point with density of states (4 atoms, 9×9×9 k-mesh, 17×17×17 k-mesh for the density of states): 16 s on 16 vCPUs (AMD EPYC)."]}}